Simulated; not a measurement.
{"material": "amorphous SiO₂/largely crystalline HfO₂ with an oxide layer of 75% Ce and 25% Ta", "family": "dipole layers between amorphous silica and largely crystalline hafnia", "design": {"dopant": "Ce", "codopant": "Ta", "share": 25}, "added_cations_1e14_per_cm2": {"Ce": 5.44, "Ta": 1.81}, "method": "Learned potentials made this structure. NEP89 quenched the two films, and PET-MAD relaxed them, and then, with every mass set to 25 u, melted the middle of the stack at 5000 K, held it at 3200 K for 4.5 ps, cooled it to 1400 K in 9 ps and then to 100 K, and relaxed it. r²SCAN at 500 eV (PAW, Γ point, dipole correction) then relaxed it for up to 12 steps, towards 0.12 eV/Å. Atoms tagged 0 stayed where the potentials put them, and those tagged 2 moved as one body. The undoped stacks' and crystalline oxides' values were calculated beforehand in the DFT code, with the same PAW files. A threshold shift is the vacuum step of a blank, which is the same stack with a layer of HfO₂, less this stack's.", "check_against_measurements": "This method missed its check: for six elements, differences between mean shifts were 0.32 V off, where 0.25 was allowed and predicting no change gives 0.44. That supports a large change's direction, and not its size. The other quantities are unchecked. No measured shift was compared for Ce.", "limits": "There is no silicon channel, gate metal or fixed charge, and the layer was put at the interface by hand. The potentials have no explicit long-range electrostatics. PET-MAD's energies favour large dipoles more than r²SCAN's do, so it probably exaggerates differences between layers. The slab's free faces can set its gap. The melt's height is fixed by an assumed volume for each oxide, which the added thickness mostly repeats.", "note": "This is one small glass. Its step scatters from glass to glass by 0.6 to 1.2 V, depending on the layer, so only the mean of many is a prediction. A state's shares are as the DFT code divides it among the atoms, and another division would give other shares.", "zero_of_the_shifts": "The blank only adds HfO₂ to HfO₂, which should shift nothing, yet its vacuum step lies 0.26 ± 0.05 V from that of the stack with no layer, for an unknown cause. So the zero of these shifts is unsure by about that much, and those from the blank were mostly more negative than the measured ones.", "threshold_shift_of_all_cells_V": {"mean": -0.373, "standard_error": 0.055, "cells": 120, "mean_from_the_stack_with_no_layer": -0.098}, "r2SCAN": {"vacuum_step_hafnia_less_silica_eV": -1.242, "slab_gap_eV": 0.828, "highest_filled_state_shares": {"O": 0.96, "Si": 0.0, "Hf": 0.04, "Ta": 0.0, "Ce": 0.0}, "lowest_empty_state_shares": {"O": 0.04, "Si": 0.0, "Hf": 0.0, "Ta": 0.0, "Ce": 0.96}, "threshold_shift_V": 0.071, "largest_force_left_eV_per_angstrom": 0.097, "dopants": {"Ce": {"effective_coordination_number": 4.7, "oxygen_bond_angstrom": 2.236, "share_of_its_oxygens_on_Si": 0.3, "share_of_its_oxygens_on_Hf": 0.67}, "Ta": {"effective_coordination_number": 4.78, "oxygen_bond_angstrom": 1.927, "share_of_its_oxygens_on_Si": 0.0, "share_of_its_oxygens_on_Hf": 0.5}}, "Si_O_Si_bridges": 41, "oxygens_on_one_Si": 14, "O_O_bonds": 0}, "structure_from_the_learned_potentials": {"cell_angstrom": [10.5, 10.5, 29.0], "elements": "O O O O O Si Si O O O O O O O Si O O Si O O O Si Si Si Si O O Si O O O Si O Si O O O O O O O Si O O O Si O Si O O Si Si O O Si O Si O O Si Si O O O Si O Si O O Si O Si Hf Hf Hf Hf Hf O O O O Hf O O Hf O Hf Hf Hf O O O O Hf O Hf O O O O O O O O O O O O O O O Hf Hf O Hf O Hf O O O Hf O Hf O O O O Hf O Hf O Hf Hf Hf O O O O O O O O O Hf O O Ta Ce O Ce O Ta O O O O O O O O O Ce O O O Ce O Ce Ce", "tags": "1110111100111110000111101000101100000110110110000100000100101100011000012121212121222121221112221112222122112112122122121111221111112122122122111111111111111111111111111", "positions_angstrom": [[7.187, 2.288, 17.687], [2.464, 7.619, 10.226], [3.365, 8.225, 12.74], [6.349, 4.383, 5.529], [6.708, 9.026, 8.956], [3.16, 8.418, 14.349], [2.424, 7.268, 11.803], [5.134, 10.438, 10.766], [3.03, 7.819, 5.881], [0.044, 4.913, 8.26], [10.385, 0.417, 9.576], [6.517, 0.24, 19.127], [7.502, 9.434, 11.3], [4.865, 5.136, 10.555], [10.314, 0.855, 11.136], [4.617, 9.996, 6.05], [5.6, 1.878, 5.535], [1.66, 4.864, 8.316], [2.139, 3.711, 7.284], [2.307, 4.538, 9.762], [5.398, 7.799, 10.852], [7.94, 2.828, 10.778], [2.476, 8.906, 9.22], [7.954, 4.515, 5.793], [5.987, 6.316, 10.502], [3.749, 8.804, 8.23], [10.024, 2.492, 7.215], [2.183, 3.877, 5.663], [6.665, 2.578, 9.776], [4.959, 3.397, 7.609], [9.532, 9.566, 15.121], [5.114, 0.162, 14.198], [3.728, 3.622, 5.233], [8.817, 10.15, 5.929], [9.662, 0.844, 5.198], [1.021, 2.878, 5.067], [1.15, 9.013, 8.228], [3.201, 7.029, 15.14], [6.491, 6.368, 8.969], [2.187, 6.271, 7.721], [2.777, 5.684, 12.017], [3.406, 4.598, 10.965], [5.723, 0.973, 8.008], [9.522, 8.508, 9.844], [2.488, 10.188, 10.185], [6.803, 7.678, 8.08], [1.872, 5.429, 5.254], [10.202, 9.527, 8.712], [5.679, 7.827, 6.911], [8.903, 1.637, 11.373], [5.149, 3.364, 5.981], [10.038, 2.383, 5.587], [9.385, 9.998, 7.431], [8.171, 4.303, 7.409], [5.798, 0.552, 6.426], [4.057, 2.226, 9.668], [9.48, 3.697, 8.157], [8.848, 3.365, 5.047], [1.152, 1.622, 11.678], [4.233, 8.568, 6.716], [6.12, 9.227, 10.476], [9.043, 3.454, 9.704], [7.244, 10.468, 6.046], [8.555, 5.945, 5.277], [9.135, 7.288, 5.996], [5.53, 3.755, 16.151], [5.394, 2.343, 8.792], [8.223, 7.359, 7.355], [0.26, 7.228, 6.174], [1.817, 6.752, 6.209], [8.934, 8.699, 5.195], [8.992, 8.855, 11.373], [0.921, 1.384, 23.517], [7.379, 6.269, 18.879], [3.515, 3.135, 22.432], [8.008, 9.442, 18.64], [8.764, 6.634, 22.408], [8.763, 2.951, 20.225], [2.399, 4.883, 22.136], [8.821, 6.189, 20.263], [7.644, 4.885, 22.124], [3.514, 1.07, 11.13], [4.886, 3.139, 23.905], [7.328, 10.129, 23.942], [6.18, 1.383, 23.528], [4.58, 1.806, 18.516], [3.516, 6.636, 22.429], [10.064, 4.565, 19.79], [8.762, 10.134, 22.408], [2.072, 3.132, 23.953], [0.826, 2.868, 19.575], [8.977, 4.893, 17.983], [6.478, 8.023, 19.35], [6.181, 4.884, 23.525], [10.13, 3.134, 23.884], [0.925, 4.882, 23.519], [3.212, 4.308, 17.517], [3.084, 3.864, 14.838], [2.194, 1.653, 17.358], [4.925, 1.391, 21.946], [4.926, 8.385, 21.945], [7.329, 6.635, 23.94], [2.071, 6.635, 23.945], [3.613, 10.219, 20.286], [7.645, 8.384, 22.121], [10.173, 1.388, 21.927], [0.886, 8.21, 17.307], [3.453, 6.853, 20.369], [10.173, 8.388, 21.929], [1.08, 5.663, 18.978], [1.185, 0.216, 19.248], [6.182, 8.382, 23.524], [10.38, 6.463, 17.122], [7.329, 3.136, 23.942], [0.924, 8.386, 23.516], [5.251, 1.219, 15.438], [3.514, 10.138, 22.428], [4.885, 10.138, 23.9], [3.444, 3.322, 20.246], [2.07, 10.135, 23.949], [5.447, 0.419, 17.35], [7.013, 9.637, 16.768], [2.769, 1.505, 19.411], [4.252, 6.577, 18.164], [10.132, 6.636, 23.883], [4.885, 6.636, 23.905], [8.868, 10.154, 20.318], [7.628, 9.006, 14.983], [4.317, 1.024, 13.083], [0.058, 8.224, 13.952], [9.44, 0.328, 17.92], [10.058, 1.213, 19.746], [8.762, 3.135, 22.409], [3.039, 5.189, 19.306], [2.397, 1.387, 22.134], [10.173, 4.883, 21.931], [4.246, 9.467, 17.84], [2.4, 8.388, 22.135], [4.923, 4.889, 21.946], [0.745, 4.664, 16.477], [10.129, 10.14, 23.882], [7.644, 1.384, 22.13], [6.443, 4.439, 19.174], [4.474, 8.453, 19.576], [10.081, 9.948, 11.992], [7.24, 6.066, 11.47], [1.984, 3.307, 16.281], [1.216, 3.457, 13.154], [7.198, 7.163, 14.607], [0.796, 10.182, 16.872], [10.056, 6.781, 15.183], [7.297, 3.963, 16.798], [1.745, 9.183, 14.672], [0.964, 2.3, 14.98], [8.755, 7.603, 17.911], [10.114, 4.54, 12.983], [4.379, 9.366, 14.829], [7.948, 3.878, 15.082], [5.571, 5.136, 13.845], [8.956, 7.855, 12.671], [6.609, 10.209, 13.814], [4.552, 5.765, 16.194], [0.974, 7.402, 12.425], [3.425, 3.259, 11.919], [6.744, 5.85, 16.962], [6.295, 2.456, 19.799], [7.301, 3.479, 12.143], [8.028, 5.572, 13.351], [5.413, 3.227, 13.818]]}, "structure_after_r2SCAN": {"cell_angstrom": [10.5, 10.5, 29.0], "elements": "O O O O O Si Si O O O O O O O Si O O Si O O O Si Si Si Si O O Si O O O Si O Si O O O O O O O Si O O O Si O Si O O Si Si O O Si O Si O O Si Si O O O Si O Si O O Si O Si Hf Hf Hf Hf Hf O O O O Hf O O Hf O Hf Hf Hf O O O O Hf O Hf O O O O O O O O O O O O O O O Hf Hf O Hf O Hf O O O Hf O Hf O O O O Hf O Hf O Hf Hf Hf O O O O O O O O O Hf O O Ta Ce O Ce O Ta O O O O O O O O O Ce O O O Ce O Ce Ce", "tags": "1110111100111110000111101000101100000110110110000100000100101100011000012121212121222121221112221112222122112112122122121111221111112122122122111111111111111111111111111", "positions_angstrom": [[7.071, 2.122, 17.489], [2.471, 7.555, 10.17], [3.268, 8.216, 12.676], [6.349, 4.383, 5.529], [6.705, 9.038, 8.927], [3.071, 8.412, 14.281], [2.33, 7.257, 11.744], [5.088, 10.468, 10.696], [3.03, 7.819, 5.881], [0.044, 4.913, 8.26], [10.352, 0.443, 9.542], [6.204, 0.064, 18.839], [7.539, 9.654, 11.189], [4.849, 5.228, 10.572], [10.329, 0.896, 11.089], [4.617, 9.996, 6.05], [5.6, 1.878, 5.535], [1.66, 4.864, 8.316], [2.139, 3.711, 7.284], [2.295, 4.534, 9.767], [5.509, 7.863, 10.92], [7.923, 2.827, 10.765], [2.467, 8.868, 9.198], [7.954, 4.515, 5.793], [6.016, 6.364, 10.519], [3.749, 8.804, 8.23], [10.024, 2.492, 7.215], [2.183, 3.877, 5.663], [6.652, 2.562, 9.768], [4.959, 3.397, 7.609], [9.453, 9.527, 15.023], [4.994, 0.15, 14.026], [3.728, 3.622, 5.233], [8.817, 10.15, 5.929], [9.662, 0.844, 5.198], [1.021, 2.878, 5.067], [1.15, 9.013, 8.228], [3.095, 7.018, 15.056], [6.482, 6.386, 8.98], [2.187, 6.271, 7.721], [2.698, 5.678, 12.004], [3.41, 4.643, 10.943], [5.723, 0.973, 8.008], [9.527, 8.519, 9.855], [2.429, 10.122, 10.19], [6.803, 7.678, 8.08], [1.872, 5.429, 5.254], [10.202, 9.527, 8.712], [5.679, 7.827, 6.911], [8.952, 1.706, 11.403], [5.149, 3.364, 5.981], [10.038, 2.383, 5.587], [9.385, 9.998, 7.431], [8.171, 4.303, 7.409], [5.798, 0.552, 6.426], [4.018, 2.24, 9.607], [9.48, 3.697, 8.157], [8.848, 3.365, 5.047], [1.192, 1.672, 11.544], [4.233, 8.568, 6.716], [6.137, 9.307, 10.437], [9.026, 3.458, 9.7], [7.244, 10.468, 6.046], [8.555, 5.945, 5.277], [9.135, 7.288, 5.996], [5.425, 3.662, 15.95], [5.384, 2.339, 8.775], [8.223, 7.359, 7.355], [0.26, 7.228, 6.174], [1.817, 6.752, 6.209], [8.934, 8.699, 5.195], [8.974, 8.967, 11.342], [0.664, 1.369, 23.214], [7.121, 6.213, 18.609], [3.258, 3.119, 22.129], [7.807, 9.363, 18.34], [8.507, 6.619, 22.105], [8.56, 2.912, 19.93], [2.142, 4.868, 21.833], [8.585, 6.132, 19.959], [7.387, 4.87, 21.821], [3.433, 1.065, 11.025], [4.629, 3.123, 23.602], [7.071, 10.113, 23.639], [5.923, 1.368, 23.225], [4.36, 1.686, 18.204], [3.259, 6.621, 22.126], [9.881, 4.526, 19.534], [8.505, 10.119, 22.104], [1.816, 3.117, 23.65], [0.64, 2.811, 19.318], [8.832, 4.804, 17.724], [6.311, 7.98, 19.115], [5.924, 4.869, 23.222], [9.874, 3.119, 23.58], [0.668, 4.866, 23.215], [3.036, 4.294, 17.264], [2.996, 3.839, 14.615], [1.973, 1.611, 17.079], [4.669, 1.375, 21.643], [4.669, 8.369, 21.642], [7.072, 6.619, 23.636], [1.814, 6.619, 23.642], [3.397, 10.2, 19.998], [7.388, 8.368, 21.818], [9.916, 1.372, 21.624], [0.722, 8.105, 17.064], [3.147, 6.883, 20.053], [9.916, 8.373, 21.626], [0.906, 5.592, 18.698], [0.971, 0.169, 18.974], [5.925, 8.366, 23.22], [10.194, 6.378, 16.923], [7.072, 3.12, 23.638], [0.668, 8.37, 23.213], [5.17, 1.216, 15.24], [3.257, 10.122, 22.125], [4.628, 10.122, 23.597], [3.269, 3.274, 19.952], [1.813, 10.12, 23.646], [5.18, 0.225, 17.069], [6.839, 9.578, 16.472], [2.554, 1.468, 19.149], [4.372, 6.348, 18.069], [9.875, 6.62, 23.58], [4.628, 6.621, 23.602], [8.581, 10.18, 20.015], [7.539, 8.988, 14.685], [4.133, 1.007, 12.974], [-0.01, 8.192, 13.874], [9.263, 0.266, 17.65], [9.825, 1.198, 19.466], [8.505, 3.12, 22.106], [2.905, 5.144, 19.069], [2.14, 1.371, 21.83], [9.916, 4.867, 21.628], [3.963, 9.295, 17.575], [2.143, 8.373, 21.832], [4.666, 4.874, 21.642], [0.599, 4.628, 16.183], [9.872, 10.125, 23.579], [7.387, 1.368, 21.827], [6.328, 4.271, 18.802], [4.301, 8.415, 19.374], [10.114, 10.002, 11.963], [7.273, 6.015, 11.447], [1.85, 3.287, 16.025], [1.15, 3.557, 12.93], [6.996, 7.171, 14.453], [0.644, 10.115, 16.716], [9.844, 6.691, 14.967], [7.194, 3.829, 16.654], [1.659, 9.181, 14.578], [0.854, 2.344, 14.648], [8.55, 7.533, 17.665], [9.991, 4.598, 12.782], [4.277, 9.389, 14.755], [7.895, 3.787, 14.957], [5.481, 5.1, 13.736], [8.804, 8.022, 12.681], [6.453, 10.186, 13.564], [4.511, 5.69, 15.997], [0.848, 7.399, 12.293], [3.467, 3.293, 11.865], [6.669, 5.756, 16.669], [6.09, 2.283, 19.504], [7.209, 3.429, 12.121], [7.993, 5.546, 13.359], [5.316, 3.188, 13.63]]}, "run_times": ["melt and quench of 2 cells with the learned potential PET-MAD, 64 runs (169 atoms): 2,068 to 5,326 s each on 4 vCPUs (AMD EPYC, Intel Xeon).", "r²SCAN relaxation, 127 runs (169 atoms): 461 to 5,617 s each on 16 vCPUs (AMD EPYC, Intel Xeon).", "HSE06 single point, 4 runs (169 atoms): 771 to 1,297 s each on 16 vCPUs (AMD EPYC, Intel Xeon)."]}